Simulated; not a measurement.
{"formula": "LaBi2O4Br", "space_group": "P4/mmm", "property": "relaxed structure and formation energy", "method": {"name": "r²SCAN", "program": "dft", "known_error": "On oxides and halides in our tests, it missed measured formation enthalpies by 0.07 eV per atom and volumes by 1% on average. Its competing phases and elements may have used any of our builds. Put on one zero, their energies agreed within 0.13 meV per atom in nine of ten, but about one magnetic run in fifty ended in another state."}, "notes": ["A learned potential took the relaxation's first steps, and DFT finished it. No distortion of lower symmetry was looked for, except any that an order of spins or orbitals brings, so the crystal may be unstable against one.", "The values with spin–orbit coupling rest on a further run, with no atom moved. All the others leave it out. In our tests on four compounds of Pb, formation energies lay 0.12 eV per atom below measured enthalpies on average without the coupling, and 0.03 below with it.", "The hull is built from a list of measured and predicted phases of these elements, in the same method. Most of those were relaxed by a learned potential and then loosely by DFT, which in a few left the potential's cell as it was.", "Without spin–orbit coupling, which lowers free atoms of Tl, Pb, Bi and Po, the cohesive energy is too high.", "Our list of phases has no other structure of this formula, so none was compared.", "The gap in r²SCAN is typically 20 to 30% too narrow, by our tests.", "With spin–orbit coupling a gap in r²SCAN is usually too narrow, so it needn't be nearer the real one than the gap without."], "structure": {"cell": {"a": 3.974, "c": 9.403}, "sites": [["La", "1a", 0, 0, 0], ["Bi", "2h", 0.5, 0.5, 0.274], ["O", "4i", 0, 0.5, 0.1612], ["Br", "1b", 0, 0, 0.5]], "relaxed_in": "r²SCAN", "before_relaxation": {"source": "a calculated one, made by putting other elements into a structure from the Materials Project or the Crystallography Open Database and relaxing it with the learned potential PET-OMat", "space_group": "P4/mmm", "cell": {"a": 4.009, "c": 9.479}, "sites": [["La", "1a", 0, 0, 0], ["Bi", "2h", 0.5, 0.5, 0.273], ["O", "4i", 0, 0.5, 0.1593], ["Br", "1b", 0, 0, 0.5]]}}, "values": {"formation_energy_eV_per_atom": -2.123, "energy_above_hull_meV_per_atom": 0, "cohesive_energy_eV_per_atom": 4.77, "band_gap_eV": 1.61, "gap_is_direct": false, "least_direct_gap_eV": 2.21, "density_g_per_cm3": 7.83, "volume_Å3_per_atom": 18.57, "magnetic_order": "none", "formation_energy_with_spin_orbit_eV_per_atom": -2.012, "band_gap_with_spin_orbit_eV": 1.4, "least_direct_gap_with_spin_orbit_eV": 2.05, "dimensions_of_bonding": 3, "is_polar": false, "nearest_neighbours_Å": {"Bi–O": 2.25, "La–O": 2.5, "Bi–Br": 3.52}, "neighbours": {"La": "8 O at 2.50 Å [LaO₈ cube]", "Bi": "4 O at 2.25 Å and 4 Br at 3.52 Å", "O": "2 Bi at 2.25 Å (124° apart) and 2 La at 2.50 Å", "Br": "8 Bi at 3.52 Å"}, "shortest_distances_of_other_pairs_Å": {"La–Bi": 3.81, "La–La": 3.97, "Bi–Bi": 3.97}, "lowest_mixture_of_other_formulas": [{"formula": "Bi4O5Br2", "space_group": "P2_1", "share_of_atoms": 0.423, "formation_energy_eV_per_atom": -1.297, "structure_is_from": "the Materials Project"}, {"formula": "La2BiO4Br", "space_group": "P4mm", "share_of_atoms": 0.385, "formation_energy_eV_per_atom": -2.842, "structure_is_from": "our own calculations"}, {"formula": "La3Bi5O12", "space_group": "I-43m", "share_of_atoms": 0.192, "formation_energy_eV_per_atom": -2.251, "structure_is_by_analogy": true}], "energy_above_that_mixture_meV_per_atom": -48}, "notes_on_the_results": {"notes": ["Through its 8 O, La shares edges with 4 La and 8 Bi. Through its 4 O and 4 Br, Bi shares faces with 5 Bi, edges with 4 La and 4 Bi, and corners with 8 Bi.", "The formation energy is relative to double hcp La, rhombohedral Bi, O₂ molecules and solid Br₂.", "The relaxed crystal is itself among the listed phases, one built by analogy with a form of PrBi₂O₄Br.", "No moments survive from a start with parallel spins.", "The band gap is indirect, from R to Γ. The least direct gap lies at Γ."]}, "run_times": {"relaxation_and_ground_state": ["r²SCAN single point, 2 runs (8 atoms): 4 s (75 k-points) and 7 s (64 k-points, spin-polarised) on 4 vCPUs (AMD EPYC).", "r²SCAN relaxation, 2 runs (8 atoms): 7 s (64 k-points, 6 steps) and 15 s (256 k-points, 4 steps) on 4 vCPUs (AMD EPYC).", "r²SCAN single point with band energies, 2 runs (8 atoms, 64 k-points): 6 s (bands at 63 k-points) and 7 s (bands at 14 k-points) on 4 vCPUs (AMD EPYC).", "r²SCAN+SOC single point with band energies (8 atoms, 75 k-points, bands at 12 k-points): 9 s on 4 vCPUs (AMD EPYC).", "r²SCAN+SOC single point with band energies (8 atoms, 75 k-points, with a search for the band edges over many further k-points): 6 s on 16 vCPUs (AMD EPYC).", "Together these used 5.3 vCPU-minutes."]}}